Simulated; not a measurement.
{"formula": "V3Cr7", "space_group": "C2/m", "property": "relaxed structure and formation energy", "method": {"name": "r²SCAN", "program": "dft", "known_error": "On magnetic metals in our tests, it missed measured formation enthalpies by 0.08 eV per atom and volumes by 2% on average. Its competing phases and elements may have used any of our builds. Put on one zero, their energies agreed within 0.13 meV per atom in nine of ten, but about one magnetic run in fifty ended in another state."}, "notes": ["A learned potential took the relaxation's first steps, and DFT finished it. No distortion of lower symmetry was looked for, except any that an order of spins or orbitals brings, so the crystal may be unstable against one.", "The hull is built from a list of measured and predicted phases of these elements, in the same method. Most of those were relaxed by a learned potential and then loosely by DFT, which in a few left the potential's cell as it was.", "In our tests the cohesive energies of 22 transition metals missed by 0.4 eV per atom on average, and a compound carries its elements' errors in proportion.", "The states at the Fermi level are averaged over about 0.1 eV.", "A label such as V1 counts that element's sites, in the structure's order.", "The formation energy is relative to bcc V and antiferromagnetic bcc Cr.", "Our list of phases has no other structure of this formula, so none was compared.", "r²SCAN puts the magnetic metals Cr, Fe and Co too low in energy beside many of their compounds, so one that has been made can seem unstable, most of all where that element is among its competing phases. In our tests, the formation energies of CoSb, Co₂P, Zr₂Co, HfCo₂, FeGe, FeSi and Cr₃Si lay about 0.1 to 0.2 eV per atom above measured ones, but those of Pt's alloys with Cr or Fe (CrPt₃, FePt, FePt₃ and Fe₃Pt) lay about as far below.", "r²SCAN can give a metal moments that are too large, or that the real one lacks, and can choose the wrong order."], "values": {"formation_energy_eV_per_atom": 0.03, "energy_above_hull_meV_per_atom": 30, "cohesive_energy_eV_per_atom": 3.81, "band_gap_eV": 0.0, "states_at_fermi_level_per_eV_per_atom": 0.66, "unenhanced_sommerfeld_coefficient_mJ_per_K2_per_mol_of_atoms": 1.55, "density_g_per_cm3": 6.68, "volume_Å3_per_atom": 12.85, "magnetic_order": "ferrimagnetic", "kind_of_order_is_decided_in_this_method": true, "net_moment_μB_per_formula_unit": 1.84, "dimensions_of_bonding": 3, "is_polar": false, "nearest_neighbours_Å": {"V–Cr": 2.52, "Cr–Cr": 2.54}, "neighbours": {"V1": "12 Cr (2 at 2.55, 6 at 2.56 and 4 at 2.96 Å) and 2 V at 2.91 Å", "V2": "11 Cr (8 at 2.52 to 2.58 and 3 at 2.97 Å) and 3 V (1 at 2.91 and 2 at 2.92 Å)", "Cr1": "4 V (2 at 2.55 and 2 at 2.56 Å) and 10 Cr (4 at 2.56, 2 at 2.93 and 4 at 2.95 Å)", "Cr2": "5 V (1 at 2.52, 1 at 2.56 and 3 at 2.58 Å) and 9 Cr (3 at 2.55 and 6 at 2.93 to 2.96 Å)", "Cr3": "9 Cr (8 at 2.54 to 2.56 and 1 at 2.95 Å) and 5 V (2 at 2.96 and 3 at 2.97 Å)", "Cr4": "9 Cr (3 at 2.54 to 2.56 and 6 at 2.93 to 2.96 Å) and 5 V (2 at 2.54, 2 at 2.56 and 1 at 2.57 Å)"}, "lowest_mixture_of_other_formulas": [{"formula": "Cr", "share_of_atoms": 0.7}, {"formula": "V", "share_of_atoms": 0.3}], "energy_above_that_mixture_meV_per_atom": 30}, "structure": {"cell": {"a": 12.507, "b": 4.186, "c": 5.095, "beta": 105.45}, "sites": [["V", "2a", 0, 0, 0], ["V", "4i", 0.199, 0, 0.8066], ["Cr", "2c", 0, 0, 0.5], ["Cr", "4i", 0.1998, 0, 0.3015], ["Cr", "4i", 0.3993, 0, 0.5989], ["Cr", "4i", 0.4006, 0, 0.1009]], "relaxed_in": "r²SCAN", "before_relaxation": {"source": "a calculated one from the Alexandria database", "space_group": "C2/m", "cell": {"a": 12.256, "b": 4.079, "c": 4.993, "beta": 105.48}, "sites": [["V", "2a", 0, 0, 0], ["V", "4i", 0.1995, 0, 0.7995], ["Cr", "2c", 0, 0, 0.5], ["Cr", "4i", 0.1996, 0, 0.3025], ["Cr", "4i", 0.4, 0, 0.6004], ["Cr", "4i", 0.4011, 0, 0.1024]]}}, "notes_on_the_results": {"notes": ["The relaxed crystal is itself among the listed phases, one from Alexandria."]}, "run_times": {"relaxation_and_ground_state": ["The learned potential PET-OMat, first guess at the structure, which DFT may not use (10 atoms): 8 s on 4 vCPUs (AMD EPYC).", "r²SCAN single point, 2 runs (10 atoms, spin-polarised): 90 s (100 k-points) and 1.9 min (72 k-points) on 4 vCPUs (AMD EPYC).", "r²SCAN single point, 18 runs (spin-polarised, light settings): from 27 s (10 atoms, 315 k-points) to 4.4 min (20 atoms, 192 k-points) on 16 vCPUs (AMD EPYC), summing to 43 min.", "r²SCAN relaxation, 7 runs: from 8 s (10 atoms, 360 k-points, 5 steps) to 34 s (20 atoms, 168 k-points, spin-polarised, 7 steps) on 16 vCPUs (AMD EPYC), summing to 2.6 min.", "r²SCAN single point, 6 runs (10 atoms, light settings): from 8 s (324 k-points) to 16 s (360 k-points) on 4 vCPUs, summing to 70 s.", "r²SCAN single point, 56 runs: from 6 s (10 atoms, 280 k-points, spin-polarised, light settings) to 44 s (20 atoms, 162 k-points, spin-polarised, light settings) on 16 vCPUs, summing to 15 min.", "r²SCAN single point with band energies (10 atoms, 720 k-points, bands at 432 k-points, spin-polarised): 30 s on 16 vCPUs (AMD EPYC).", "Together these used 17 vCPU-hours."]}}